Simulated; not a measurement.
{"formula": "MnZnAl2", "space_group": "I4/mmm", "property": "orbital make-up of the electronic states", "method": {"name": "r²SCAN, with Löwdin's projections of the states", "program": "our DFT code", "known_error": "In our tests on 61 crystals, our DFT code and VASP agreed within 0.05 eV on a centre and 1 point on a share nine times in ten, but another choice of orbitals often changes a share by 10 to 60% of itself, and typically moves a centre by 0.1 eV, or by 0.3 for an early metal's d and 0.7 for a metal's p."}, "notes": ["Our DFT code projects the states on free atoms' orbitals, made orthogonal by Löwdin's method, and our own script averages over energy, so counts and shares are approximate.", "A shell's centre is the mean energy of the middle 80% of its filled states, over all its element's atoms, and its marks are the means around their 10% and 90% points. Its count includes its share of the bonds, so a formally empty shell has one too.", "In our tests against measurement (in arXiv:1505.05245 and arXiv:2007.11150), r²SCAN put the d states of Zn and Cd 1.6 to 3.2 eV too high.", "Energies are from the Fermi level, and states are counted down to −12 eV, or −17 for Zn 3d and Al 3p. A shell may have gaps between its marks, so its centre is a mean and needn't be a level. Weight in a distant band can pull a mark far out, and the centre too.", "Densities of states are of both spins, and are converged to about 5%, except beside narrow peaks and in dips. Those at the Fermi level are averaged over about 0.1 eV, so beside a steep edge they take in its tail.", "The rest of the states lies in shells that aren't named, such as most elements' outer s, or in no orbital, as between the atoms. Most metals' empty p shells aren't projected on, so their neighbours' counts and shares take in part of that weight.", "The remaining notes are on the crystal's structure and ground state.", "r²SCAN can give a metal moments that are too large, or that the real one lacks, and can choose the wrong order."], "structure": {"cell": {"a": 3.814, "c": 7.769}, "sites": [["Mn", "2a", 0, 0, 0], ["Zn", "2b", 0, 0, 0.5], ["Al", "4d", 0, 0.5, 0.25]], "relaxed_in": "r²SCAN", "starting_structure": "a calculated one from the Alexandria database"}, "values": {"filled_shells": {"Mn 3d": {"electrons_per_atom": 5.9, "centre_eV": -2.35, "lower_mark_eV": -4.1, "upper_mark_eV": -0.7}, "Zn 3d": {"electrons_per_atom": 9.9, "centre_eV": -7.78, "lower_mark_eV": -8.0, "upper_mark_eV": -7.4}, "Al 3p": {"electrons_per_atom": 2.7, "centre_eV": -3.97, "lower_mark_eV": -8.3, "upper_mark_eV": -0.8}}, "states_at_the_fermi_level_per_eV_per_atom": 0.24, "mean_states_per_eV_per_atom_in_ranges_from_the_fermi_level": {"−1.5 to 0 eV": 0.5, "−0.3 to 0 eV": 0.39, "0 to 0.3 eV": 0.2, "0 to 1.5 eV": 0.32}, "shares_at_the_fermi_level_percent": {"Mn 3d": 51, "Al 3p": 25, "Zn 3d": 1, "the rest": 23}, "states_at_the_fermi_level_per_eV_per_atom_of_its_element": {"Mn 3d": 0.48, "Zn 3d": 0.009, "Al 3p": 0.12}}, "ground_state": {"method": "r²SCAN", "program": "our DFT code", "energy_above_hull_meV_per_atom": 0, "magnetic_order": "antiferromagnetic"}, "notes_on_the_results": {"notes": ["Within 1.5 eV of the Fermi level the density of states, per eV and atom and averaged over about 0.1 eV, is highest (0.80) at the upper end of that range. Within 1.5 eV of the Fermi level it is lowest (0.18) at +0.70 eV."]}, "run_times": {"this_property": ["Our DFT code, r²SCAN single point with density of states (8 atoms, 405 k-points, 2,601-point k-mesh for the density of states, spin-polarised): 12 s on 16 vCPUs (Intel Xeon)."]}}